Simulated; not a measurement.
{"formula": "C16H30N4O2S2", "space_group": "P-1", "property": "band gap", "method": {"name": "HSE06, without phonons or spin–orbit coupling, but for the values that name the coupling", "program": "dft", "known_error": ""}, "notes": ["Coordinates of k are in the reciprocal axes of the conventional cell."], "structure": {"cell": {"a": 4.8, "b": 6.289, "c": 15.396, "alpha": 86.06, "beta": 86.8, "gamma": 81.42}, "sites": [["C", "2i", 0.0224, 0.3898, 0.4809], ["C", "2i", 0.0704, 0.1582, 0.6213], ["C", "2i", 0.1671, 0.066, 0.777], ["C", "2i", 0.2145, 0.6548, 0.935], ["C", "2i", 0.2117, 0.2206, 0.5349], ["C", "2i", 0.3366, 0.8605, 0.909], ["C", "2i", 0.3987, 0.6161, 0.7123], ["C", "2i", 0.4521, 0.2406, 0.2361], ["H", "2i", 0.0021, 0.6654, 0.9116], ["H", "2i", 0.1157, 0.4021, 0.4146], ["H", "2i", 0.1817, 0.6649, 0.524], ["H", "2i", 0.2018, 0.632, 1.0058], ["H", "2i", 0.2103, 0.9977, 0.9386], ["H", "2i", 0.2575, 0.073, 0.4994], ["H", "2i", 0.2558, 0.5312, 0.7548], ["H", "2i", 0.2767, 0.7097, 0.6615], ["H", "2i", 0.3421, 0.5129, 0.9087], ["H", "2i", 0.3185, 0.3395, 0.1894], ["H", "2i", 0.3136, 0.1506, 0.2781], ["H", "2i", 0.4136, 0.2732, 0.5452], ["H", "2i", 0.4543, 0.1223, 0.6751], ["H", "2i", 0.4458, 0.505, 0.3177], ["H", "2i", 0.4471, 0.1512, 0.0702], ["O", "2i", 0.181, 0.8618, 0.3736], ["N", "2i", 0.2446, 0.1166, 0.6891], ["N", "2i", 0.3475, 0.9087, 0.8148], ["S", "2i", 0.1147, 0.7965, 0.1734]], "relaxed_in": "r²SCAN+rVV10", "starting_structure": "a measured one from the Crystallography Open Database"}, "values": {"band_gap_eV": 3.84, "gap_type": "indirect", "valence_top_at": "zone-boundary point k = (0.5, 0, 0)", "conduction_bottom_at": "zone-boundary point k = (0.5, 0.5, 0.5)", "least_direct_gap_eV": 3.92, "least_direct_gap_at": "zone-boundary point k = (0.5, 0.5, 0.5)", "band_gap_with_spin_orbit_eV": 3.84}, "ground_state": {"method": "r²SCAN+rVV10", "program": "dft", "energy_above_hull_meV_per_atom": 122, "band_gap_eV": 2.93, "magnetic_order": "none"}, "notes_on_the_results": {"notes": ["Spin–orbit coupling doesn't change the gap in r²SCAN on this structure, and so is taken not to change HSE06's."]}, "run_times": {"this_property": ["HSE06 single point with band energies (54 atoms, 24 k-points, bands at 4 k-points): 26 s on 32 vCPUs (AMD EPYC).", "r²SCAN single point, 2 runs (54 atoms): 7 s (24 k-points) and 15 s (96 k-points) on 16 vCPUs (AMD EPYC).", "r²SCAN single point with band energies, 2 runs (54 atoms, 24 k-points): 17 s (bands at 79 k-points) and 23 s (bands at 67 k-points) on 16 vCPUs (AMD EPYC).", "r²SCAN+SOC single point with band energies (54 atoms, 24 k-points, with a search for the band edges over many further k-points): 19 s on 16 vCPUs (AMD EPYC).", "Together these used 35 vCPU-minutes.", "Of these, the runs added for a study of the band edges with spin–orbit coupling (methods run: r²SCAN, r²SCAN+SOC) used 22 vCPU-minutes.", "A calculation may also rest on runs that weren't added for it."]}}